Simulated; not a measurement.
{"formula": "Zn2SnSiN4", "space_group": "Pmn2_1", "property": "point defect", "of": {"defect": "N vacancy", "site": ["N", "2a", 0, 0.6765, 0.3331]}, "method": {"name": "DD-RSH-CAM supercell at one k-point, with the atoms held where r²SCAN left them after a search in PBEsol, and corrected for its size", "program": "VASP 6.6.1, with our DFT code for the band gap and the permittivities, and pydefect 0.10.1 for the correction", "known_error": "Seven anion vacancies' levels were 0.2 eV from measured ones on average."}, "notes": ["VASP then ran DD-RSH-CAM on four of the defect's structures and on the perfect cell, with the atoms held. Those are the states that were stable in r²SCAN or might become so, and the hybrid hasn't tested any other charge. The valence-band top is the perfect cell's highest level, moved by r²SCAN's step from its k-point to the true top, and the gap of 3.0 eV is DD-RSH-CAM's by our DFT code. These values leave out spin–orbit coupling, which hardly changes the ground state's gap. DD-RSH-CAM's share of exact exchange falls from 100% at short range to 18% at long range, which is the inverse of the crystal's electronic permittivity, and is half way between at 0.3 Å.", "The remaining notes are on the crystal's structure and ground state.", "The gap in r²SCAN is typically 20 to 30% too narrow, by our tests."], "caution": "Some of these results are doubtful; see the notes after them.", "structure": {"cell": {"a": 6.348, "b": 5.623, "c": 5.256}, "sites": [["Zn", "4b", 0.2486, 0.1654, 0], ["Sn", "2a", 0, 0.347, 0.5001], ["Si", "2a", 0, 0.6733, 0.0013], ["N", "2a", 0, 0.3771, 0.8934], ["N", "2a", 0, 0.6765, 0.3331], ["N", "4b", 0.2246, 0.8224, 0.8881]], "relaxed_in": "r²SCAN", "starting_structure": "a calculated one from the Alexandria database"}, "values": {"host_band_gap_eV": 3.01, "stable_charges": [2, 1, 0], "transition_levels": [{"charges": "+2/+1", "above_valence_band_eV": 0.47, "below_conduction_band_eV": 2.54}, {"charges": "+1/0", "above_valence_band_eV": null, "below_conduction_band_eV": null}]}, "ground_state": {"method": "r²SCAN", "program": "our DFT code", "energy_above_hull_meV_per_atom": 21, "magnetic_order": "none"}, "notes_on_the_results": {"notes": ["Charges from +3 to −1 were calculated, in a supercell of 64 atoms whose images lie 10.0 Å apart. There, at one mean-value k-point, away from Γ, VASP relaxed 13 defect structures with PBEsol, and then, with r²SCAN, the best at each charge that the defect held. A relaxation stops, often at its first step in the second functional, once it is predicted to gain under 4 meV more in the first or 8 meV in the second, and that gain is counted. One that runs out of steps may have up to 50 meV left. The size correction (after Kumagai and Oba) uses a static permittivity of 9.6 to 11.1 by axis. Of three sites it is on the one that is lowest at a charge of +3, by 0.06 and 0.06 eV in PBEsol. Its other charges were started only there, and on another site its levels may differ.", "A carrier that is widely spread in r²SCAN isn't shown to be localised in the hybrid. In so small a cell its exchange with itself and the size correction then make its level too deep, so that isn't settled.", "As the Fermi level rises through the gap, the defect's charge goes from +2 to +1, then 0. (+2/+1) lies 0.47 eV above the valence-band top and 2.54 eV below the conduction-band bottom. (+1/0) isn't settled, and came out 2.96 eV above the valence-band top and 0.04 eV below the conduction-band bottom. No negative state was found to be stable in the gap (though the crossing (0/−1) lies only 0.45 eV inside the conduction band).", "Counting from the valence-band top, the study from r²SCAN's energies, in HSE06's gap of 2.6 eV, has (+2/+1) at 0.20 eV; (+1/0) shallow, about 0.029 eV from the conduction-band bottom by a hydrogen-like model. That puts (+2/+1) 2.35 eV below HSE06's conduction-band bottom.", "At a charge of +2, with one unpaired electron and 44% of the atoms' spin on one Sn and one N, its nearest Si (at first 1.74 Å away) moves about 0.35 Å outwards, its 2 nearest Zn (at first 2.03 Å away) move about 0.25 Å outwards, and its nearest Sn (at first 2.05 Å away) moves about 0.05 Å inwards. At a charge of +1, its nearest Si (at first 1.74 Å away) moves about 0.2 Å outwards, its 2 nearest Zn (at first 2.03 Å away) move about 0.15 Å outwards, and its nearest Sn (at first 2.05 Å away) moves about 0.3 Å inwards. At a charge of 0, with one unpaired electron and 35% of the atoms' spin on one Si and one Sn, its nearest Si (at first 1.74 Å away) moves about 0.15 Å outwards, its 2 nearest Zn (at first 2.03 Å away) move about 0.1 Å outwards, and its nearest Sn (at first 2.05 Å away) moves about 0.35 Å inwards."]}, "run_times": {"this_property": ["Our DFT code, r²SCAN DFPT permittivity and Born charges with their ground state (16 atoms, 96 k-points, further k-points of its own for the field's response): 44 s on 16 vCPUs (AMD EPYC).", "Our DFT code, RPA@r²SCAN dielectric matrix at one q-point with its ground state (16 atoms, 2 k-points, 783 empty bands, 150 eV screening cutoff): 11 s on 16 vCPUs (Intel Xeon).", "Our DFT code, DD-RSH-CAM single point (16 atoms, 54 k-points): 57 s on 16 vCPUs (Intel Xeon).", "Our DFT code, r²SCAN single point (16 atoms, 48 k-points): 18 s on 4 vCPUs (Intel Xeon Platinum 8124M).", "Our DFT code, HSE06 single point (16 atoms, 54 k-points): 41 s on 16 vCPUs (AMD EPYC).", "Our DFT code, r²SCAN single point with band energies (16 atoms, 108 k-points, bands at 4 k-points): 18 s on 4 vCPUs (AMD EPYC).", "Our DFT code, r²SCAN DFPT Γ-point phonons, permittivity and Born charges with their ground state (16 atoms, 96 k-points, further k-points of its own for the field's response): 69 s on 16 vCPUs (AMD EPYC).", "pydefect, finite-size charge corrections, 17 runs: 2 to 3 s each on 4 vCPUs, summing to 39 s.", "Its runs, timed or not, include those on the perfect crystal, and the semilocal search for the defect's structures."]}}